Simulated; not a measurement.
{"formula": "Sr2ZrF8", "space_group": "C2/m", "property": "spin–orbit splittings at the band edges", "method": {"name": "r²SCAN with spin–orbit coupling", "program": "dft", "known_error": "In our tests on 11 semiconductors with no atom heavier than tellurium, r²SCAN's split-off energies were typically 5% under the measured ones (in Carrier and Wei, arXiv:cond-mat/0403409), while its gaps are usually too narrow, and its spin splittings have had only one test against measurement (Sakano et al., arXiv:1205.3005)."}, "notes": ["The bands, and so the gap, were made self-consistent with spin–orbit coupling, with no atom moved.", "The crystal has an inversion, which with time reversal keeps every level twofold, so no band's spins are split.", "Coordinates of k are in the reciprocal axes of the conventional cell.", "The remaining notes are on the crystal's structure and ground state.", "The gap of a halide in r²SCAN is typically 25 to 35% too narrow, by our tests."], "caution": "Some of these results are doubtful; see the notes after them.", "structure": {"cell": {"a": 15.618, "b": 3.863, "c": 5.097, "beta": 106.52}, "sites": [["Sr", "4i", 0.3292, 0, 0.3217], ["Zr", "2a", 0, 0, 0], ["F", "4i", 0.0889, 0, 0.3816], ["F", "4i", 0.1209, 0, 0.9194], ["F", "4i", 0.2718, 0, 0.7425], ["F", "4i", 0.4844, 0, 0.2061]], "relaxed_in": "r²SCAN", "starting_structure": "a calculated one from the Alexandria database"}, "values": {"r²SCAN_gap_without_the_coupling_eV": 6.2, "r²SCAN_gap_with_the_coupling_eV": 6.19, "valence_top_at": "Γ", "conduction_bottom_at": "zone-boundary point k = (0, 0, 0.5)", "valence_spin_splitting_meV": 0, "valence_spin_splitting_coefficient_α_eV_Å": 0, "conduction_spin_splitting_meV": 0, "conduction_spin_splitting_coefficient_α_eV_Å": 0}, "ground_state": {"method": "r²SCAN", "program": "dft", "energy_above_hull_meV_per_atom": 66, "magnetic_order": "none"}, "notes_on_the_results": {"notes": ["Without the coupling, the valence edge at Γ has three levels within 99 meV. With it, the second pair of levels there lies 62 meV lower than the first, and the third 131 meV lower. The closest fit to one threefold level has a split-off energy of 74 meV. That doesn't count as a value, since without the coupling another level lies only 83 meV beyond them, and may be among those pairs.", "Without the coupling, the conduction edge isn't a threefold level that lies clear of the other bands, so it gets no split-off energy."]}, "run_times": {"this_property": ["r²SCAN+SOC single point with band energies (11 atoms, 72 k-points, with a search for the band edges over many further k-points): 10 s on 16 vCPUs (AMD EPYC)."]}}